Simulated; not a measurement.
{"material": "amorphous Sb₆Te₇₀Se₂₄", "family": "selector and phase-change alloys", "design": {"base": "Te", "second": "Se", "second_percent": 24, "third": "Sb", "third_percent": 6, "fourth": null, "fourth_percent": 0}, "nominal_atomic_percent": {"Sb": 6.0, "Se": 24.0, "Te": 70.0}, "method": "One cell of this glass, which learned potentials quenched from the melt and DFT then relaxed. One cell's values scatter about the glass's. The melts were cooled under a load, which was chosen to bring six trial glasses near their measured densities. So fast a quench leaves more disorder than a real glass has, and the composition may really crystallise or unmix. VASP then calculated the cells in r²SCAN+rVV10 at one k-point, without spin. A cell counts as relaxed if no force is over 0.15 eV/Å. A learned potential proposes how the ions follow a strain or a field, and directions in which it slides are pinned. That can leave one cell's modulus a fifth too high. The moduli are Voigt's averages, an upper bound. Neighbours are counted within 0.4 Å of the sum of their covalent radii but not across four-membered rings, and their means are over the atoms. The mean bond length averages each kind of bond's median. The formation energy is from the elements' crystals and molecules, whose runs had their own cutoff and k-meshes, with no correction. The electrons' responses are plain r²SCAN's. The spectrum is of independent electrons on a finer mesh, with the empty bands raised by HSE06's shift. Tauc's line is fitted where α is 100,000 to 400,000 per cm. The index is at 1550 nm, from that spectrum alone. The index leaves out the defects' absorption, below the Tauc gap or under 0.25 eV in r²SCAN. A nearly gapless cell's index can be a fifth from the others'.", "check_against_measurements": {"summary": "Against measurements on chalcogenide films and glasses, this method's mean error, and its root-mean-square error in a change, were: density 3% low and 4% (32 cases, and 1 with no value); Young's modulus 14% low and 20% (32 cases); index 7% high and 11% (18 cases); dielectric constant κ 4% high and 24% (8 cases, and 2 with no value); Tauc gap 22% low and 29% (27 cases). Over amorphous materials of all sorts, they were 1% high and 2% for 50 bond lengths, and 1% high and 13% for 53 coordination numbers. Between like materials the Tauc gap did no better than predicting no change. There were too few cases to judge dielectric constant κ. No formation energy or thermal conductivity was compared.", "properties": {"density": {"bar": "met", "least_change_taken_as_resolved": "10%"}, "Young's modulus": {"bar": "missed, with an error in a change of 20%, against a bar of 13% and 44% for predicting no change", "least_change_taken_as_resolved": "22%"}, "refractive index": {"bar": "missed, with an error in a change of 11%, against a bar of 3.5% and 22% for predicting no change", "least_change_taken_as_resolved": "13%"}, "mean bond length": {"bar": "missed, with an error in a change of 2.7% among films, against a bar of 2% and 22% for predicting no change", "least_change_taken_as_resolved": "4%"}, "mean coordination number": {"bar": "missed, with an error in a change of 13% (15% among films), against a bar of 10% and 69% for predicting no change", "least_change_taken_as_resolved": "17%"}}, "failed": {"Tauc gap, between like materials": "an error in a change of 29%, against a bar of 9% and 24% for predicting no change"}}, "atoms_in_the_cell": {"Sb": 6, "Se": 24, "Te": 70}, "density_g_per_cm3": 5.469, "youngs_modulus_gpa": 18.426, "mean_coordination": 2.24, "mean_bond_length_angstrom": 2.752, "formation_energy_ev_per_atom": 0.08, "bulk_modulus_gpa": 14.983, "shear_modulus_gpa": 7.114, "failures": [], "structure_from_the_learned_potential": {"cubic_cell_side_angstrom": 15.074, "positions_angstrom": {"Sb": [[12.955, 6.843, 1.818], [9.585, 5.7, 1.226], [13.987, 13.955, 12.091], [2.633, 13.871, 11.043], [0.31, 10.594, 2.613], [1.989, 8.293, 13.351]], "Se": [[0.356, 0.31, 10.438], [2.486, 14.578, 6.865], [11.782, 0.371, 9.722], [0.308, 10.927, 9.157], [12.317, 11.521, 3.291], [3.159, 2.977, 7.99], [3.865, 4.938, 4.689], [5.202, 14.95, 13.712], [8.947, 2.755, 5.187], [14.387, 8.443, 3.599], [9.34, 12.744, 6.035], [14.459, 0.336, 6.839], [10.57, 10.269, 12.54], [12.393, 5.548, 9.379], [14.783, 14.736, 14.436], [0.896, 12.173, 11.993], [2.637, 9.5, 1.952], [10.615, 8.03, 1.982], [9.382, 5.238, 10.317], [2.491, 4.87, 14.131], [13.595, 8.032, 14.63], [2.134, 6.839, 0.417], [10.868, 3.619, 4.005], [11.62, 5.316, 14.791]], "Te": [[9.839, 8.062, 11.386], [7.59, 6.296, 6.96], [12.215, 11.051, 10.73], [1.013, 14.922, 2.804], [14.155, 9.056, 10.737], [14.334, 4.098, 5.895], [6.903, 5.547, 10.866], [12.534, 11.794, 6.557], [12.386, 14.667, 0.922], [3.65, 8.404, 7.912], [3.437, 10.413, 14.597], [7.292, 2.836, 1.838], [5.876, 8.24, 4.687], [8.756, 11.29, 8.141], [14.316, 10.464, 14.99], [10.682, 8.912, 7.83], [2.791, 0.735, 13.479], [5.969, 6.917, 1.459], [8.21, 2.704, 13.597], [12.051, 1.732, 11.91], [6.88, 4.077, 4.332], [0.957, 3.84, 2.048], [10.597, 9.19, 5.103], [11.979, 5.589, 5.491], [9.029, 0.388, 9.106], [7.905, 9.818, 14.443], [2.938, 2.683, 5.418], [5.707, 14.956, 1.996], [2.772, 12.512, 8.301], [0.493, 3.18, 11.0], [6.438, 0.026, 4.825], [6.668, 11.56, 11.224], [9.128, 4.154, 7.926], [4.973, 3.793, 0.565], [13.488, 2.943, 2.978], [9.928, 15.031, 2.455], [6.021, 14.74, 11.256], [5.62, 12.368, 5.292], [6.227, 0.264, 7.98], [1.819, 6.587, 4.468], [3.678, 9.745, 5.466], [1.876, 13.292, 0.648], [1.483, 6.708, 7.179], [7.785, 12.62, 14.67], [3.19, 1.879, 2.022], [11.628, 11.348, 0.861], [3.964, 11.143, 11.598], [13.343, 13.933, 4.961], [9.063, 12.482, 2.066], [9.762, 0.568, 12.996], [2.892, 13.403, 4.497], [7.685, 6.583, 14.376], [4.364, 12.46, 2.018], [3.534, 6.017, 10.237], [12.196, 2.349, 0.499], [13.185, 7.472, 7.779], [10.384, 14.99, 6.731], [9.011, 6.893, 4.638], [6.611, 2.739, 11.228], [12.972, 2.239, 7.643], [5.918, 12.031, 8.118], [5.736, 3.05, 8.087], [12.722, 6.531, 11.73], [0.258, 3.542, 14.388], [14.806, 10.204, 6.737], [4.508, 7.396, 12.452], [0.801, 6.107, 10.963], [7.447, 9.039, 10.065], [3.299, 2.794, 11.533], [6.91, 9.48, 2.138]]}}, "structure_relaxed_by_dft": {"cubic_cell_side_angstrom": 15.196, "positions_angstrom": {"Sb": [[13.284, 6.778, 1.982], [9.801, 5.684, 0.805], [13.865, 13.939, 12.207], [2.293, 14.0, 11.004], [0.4, 10.628, 2.512], [2.241, 7.884, 13.866]], "Se": [[0.166, 0.387, 10.774], [2.717, 14.07, 7.576], [11.816, 0.31, 9.83], [0.148, 11.346, 8.669], [13.033, 12.898, 2.488], [3.088, 3.065, 7.772], [3.644, 4.953, 4.407], [4.622, 0.259, 14.421], [8.873, 2.96, 5.232], [14.347, 8.561, 3.608], [9.127, 13.153, 6.196], [14.6, 0.282, 7.327], [10.68, 10.394, 12.285], [12.69, 5.779, 9.191], [14.635, 14.418, 14.597], [0.787, 12.176, 11.975], [2.782, 9.525, 2.161], [10.864, 7.861, 1.852], [9.37, 5.079, 10.494], [2.335, 5.09, 14.159], [14.081, 7.818, 14.904], [2.536, 7.379, 1.201], [10.904, 3.608, 4.041], [11.964, 5.087, 14.73]], "Te": [[9.881, 8.168, 11.222], [7.824, 6.559, 6.858], [12.517, 10.868, 10.549], [1.076, 15.126, 2.582], [14.391, 8.961, 11.307], [14.414, 3.929, 5.937], [7.164, 4.729, 11.75], [12.391, 12.104, 6.253], [12.072, 14.699, 0.81], [3.706, 7.999, 7.81], [3.606, 10.598, 14.53], [7.228, 2.88, 2.035], [5.991, 8.155, 4.337], [8.57, 11.526, 8.145], [14.19, 10.333, 0.043], [10.824, 9.231, 7.657], [2.341, 0.684, 13.223], [6.428, 6.99, 1.093], [8.345, 1.976, 13.987], [12.091, 1.434, 12.123], [6.955, 4.474, 4.375], [0.582, 4.055, 1.605], [10.498, 9.528, 4.962], [12.054, 5.497, 5.485], [9.115, 0.816, 9.21], [8.105, 10.393, 14.497], [2.932, 2.655, 5.221], [5.569, 0.118, 2.187], [2.656, 11.647, 8.319], [0.833, 3.658, 10.893], [6.279, 0.387, 5.03], [6.494, 11.189, 11.338], [9.014, 4.256, 8.023], [5.617, 4.166, 0.213], [13.586, 2.815, 2.854], [9.92, 0.016, 2.62], [6.044, 14.18, 12.675], [5.831, 12.892, 5.504], [6.289, 0.863, 8.229], [1.522, 6.472, 4.338], [4.07, 9.657, 5.66], [1.923, 13.165, 0.687], [1.302, 6.565, 7.09], [7.727, 13.204, 15.009], [2.785, 1.985, 1.866], [11.398, 11.211, 1.507], [3.704, 10.914, 11.762], [13.616, 14.422, 5.223], [8.991, 12.602, 2.541], [9.984, 15.071, 13.335], [3.106, 13.426, 4.921], [8.297, 7.253, 14.165], [4.3, 12.7, 2.244], [4.385, 5.742, 10.589], [12.103, 2.527, 0.404], [13.353, 7.831, 7.691], [10.373, 0.173, 6.82], [9.374, 6.984, 4.523], [6.783, 1.851, 11.648], [13.054, 2.262, 7.848], [5.937, 12.498, 8.645], [5.618, 3.553, 7.961], [12.831, 6.744, 11.616], [0.116, 3.852, 13.856], [14.64, 10.485, 6.325], [4.856, 7.121, 13.06], [1.584, 6.3, 10.459], [7.364, 8.923, 9.918], [3.528, 2.735, 11.552], [6.985, 9.736, 2.016]]}}, "run_times": ["melt and quench on a learned NEP in LAMMPS, and an anneal on PET-MAD-S 1.6, 6 runs (100 atoms): 796 to 943 s each on 4 vCPUs (AMD EPYC, Intel Xeon).", "r²SCAN+rVV10 relaxation in VASP, 6 runs (100 atoms): 1,690 to 3,259 s each on 16 vCPUs (AMD EPYC, Intel Xeon).", "a step, with no result, 4 runs: 82 to 208 s each on 16 vCPUs (AMD EPYC, Intel Xeon).", "r²SCAN+rVV10 elastic constants in VASP, 5 runs (100 atoms): 1,251 to 2,997 s each on 16 vCPUs (AMD EPYC, Intel Xeon).", "HSE06 levels in VASP, 4 runs (100 atoms): 211 to 339 s each on 16 vCPUs (AMD EPYC, Intel Xeon).", "r²SCAN optical spectrum in VASP, 4 runs (100 atoms): 556 to 1,488 s each on 16 vCPUs (AMD EPYC, Intel Xeon).", "r²SCAN+rVV10 elastic constants in VASP, with no result: 220 s on 16 vCPUs (Intel Xeon)."]}